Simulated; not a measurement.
{"formula": "Ca2Y2Rh3", "space_group": "R-3m", "property": "relaxed structure and formation energy", "method": {"name": "r²SCAN", "program": "dft", "known_error": "On alloys and other crystals with few anions or none in our tests, it missed measured formation enthalpies by 0.05 eV per atom and volumes by 1.5% on average. Its competing phases and elements may have used any of our builds. Put on one zero, their energies agreed within 0.13 meV per atom in nine of ten, but about one magnetic run in fifty ended in another state."}, "notes": ["A learned potential took the relaxation's first steps, and DFT finished it. No distortion of lower symmetry was looked for, except any that an order of spins or orbitals brings, so the crystal may be unstable against one.", "The hull is built from a list of measured and predicted phases of these elements, in the same method. Most of those were relaxed by a learned potential and then loosely by DFT, which in a few left the potential's cell as it was.", "In our tests the cohesive energies of 22 transition metals missed by 0.4 eV per atom on average, and a compound carries its elements' errors in proportion.", "The states at the Fermi level are averaged over about 0.1 eV.", "A label such as Rh1 counts that element's sites, in the structure's order.", "The formation energy is relative to fcc Ca, hcp Y (ferromagnetic in r²SCAN, unlike the real metal; the moments lower that metal by about 40 meV per Y atom) and fcc Rh.", "Our list of phases has no other structure of this formula, so none was compared."], "values": {"formation_energy_eV_per_atom": -0.598, "energy_above_hull_meV_per_atom": 54, "cohesive_energy_eV_per_atom": 4.7, "band_gap_eV": 0.0, "states_at_fermi_level_per_eV_per_atom": 0.44, "unenhanced_sommerfeld_coefficient_mJ_per_K2_per_mol_of_atoms": 1.05, "density_g_per_cm3": 5.87, "volume_Å3_per_atom": 22.92, "magnetic_order": "none", "dimensions_of_bonding": 3, "is_polar": false, "nearest_neighbours_Å": {"Y–Rh": 2.86, "Ca–Rh": 3.03}, "neighbours": {"Ca": "5 Rh (3 at 3.03, 1 at 3.08 and 1 at 3.24 Å), 3 Ca at 3.39 Å and 3 Y at 3.43 Å", "Y": "7 Rh (4 at 2.86 and 3 at 2.94 Å), 3 Ca at 3.43 Å and 3 Y at 3.45 Å", "Rh1": "6 Y at 2.94 Å, 2 Ca at 3.08 Å and 6 Rh at 3.30 Å", "Rh2": "4 Y at 2.86 Å, 4 Ca (3 at 3.03 and 1 at 3.24 Å) and 3 Rh at 3.30 Å"}, "lowest_mixture_of_other_formulas": [{"formula": "CaY5Rh6", "space_group": "Immm", "share_of_atoms": 0.571, "formation_energy_eV_per_atom": -0.801, "structure_is_from": "Alexandria"}, {"formula": "Ca5Rh2", "space_group": "C2/c", "share_of_atoms": 0.333, "formation_energy_eV_per_atom": -0.333, "structure_is_from": "Alexandria"}, {"formula": "YRh", "space_group": "Pm-3m", "share_of_atoms": 0.095, "formation_energy_eV_per_atom": -0.874, "structure_is_from": "the Materials Project"}], "energy_above_that_mixture_meV_per_atom": 54}, "structure": {"cell": {"a": 4.768, "c": 24.442}, "sites": [["Ca", "6c", 0, 0, 0.126], ["Y", "6c", 0, 0, 0.3757], ["Rh", "3a", 0, 0, 0], ["Rh", "6c", 0, 0, 0.2586]], "relaxed_in": "r²SCAN", "before_relaxation": {"source": "a calculated one from the Alexandria database", "space_group": "R-3m", "cell": {"a": 4.823, "c": 24.323}, "sites": [["Ca", "6c", 0, 0, 0.1263], ["Y", "6c", 0, 0, 0.3758], ["Rh", "3a", 0, 0, 0], ["Rh", "6c", 0, 0, 0.2579]]}}, "notes_on_the_results": {"notes": ["No lower state came from starting with parallel or opposed spins."]}, "run_times": {"relaxation_and_ground_state": ["The learned potential PET-MAD, first guess at the structure, which DFT may not use (7 atoms): 9 s on 4 vCPUs (AMD EPYC).", "r²SCAN single point, 8 runs: from 8 s (7 atoms, 64 k-points, spin-polarised) to 22 s (14 atoms, 121 k-points, spin-polarised, light settings) on 4 vCPUs (AMD EPYC), summing to 93 s.", "r²SCAN single point, 2 runs (14 atoms, 128 k-points, spin-polarised, light settings): 14 to 15 s each on 16 vCPUs (AMD EPYC).", "r²SCAN relaxation (7 atoms, 256 k-points, 7 steps): 17 s on 4 vCPUs (AMD EPYC).", "r²SCAN single point with band energies (7 atoms, 256 k-points, bands at 154 k-points): 16 s on 4 vCPUs (AMD EPYC).", "Together these used 17 vCPU-minutes."]}}